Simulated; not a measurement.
{"formula": "ZrO", "space_group": "P-62m", "property": "barrier to an atom's migration", "of": {"atom": "O", "mechanism": "interstitial", "path": "the easiest that leads in all three directions"}, "method": {"name": "r²SCAN in a supercell, on paths from nudged elastic bands in the learned potential PET-OMat", "program": "The DFT code, with UPET 0.3.1 and ASE 3.30 for the paths"}, "notes": ["The barrier is the least energy, above the lowest form of one isolated interstitial, at which the hops that were found join into one network in three directions. The energy to make the interstitial, its binding to other defects, and zero-point motion are left out.", "The atoms may move in turn, so at the saddle the one that moves farthest needn't be in the bottleneck.", "Within one search, any second potential only recalculates the energies, with no atom moved, and its figures aren't given here.", "The search follows a limited number of forms and hops, and can miss a lower path.", "Fixed settings of the search for hops, unless a run says otherwise: BFGS relaxes the defect's forms to 0.015 eV/Å or for 150 steps, whichever comes first. A band starts with 5 to 9 images between its ends, and has springs of 1 eV/Å² and the improved tangent. FIRE moves it to 0.3 eV/Å or for 25 steps, and then, with its top image climbing and looser limits for the others, to 0.04 eV/Å or for 80 steps. A band that passes a resting place is split there. A top image that hasn't settled is then moved on its own, by BFGS. A hop is given up if its ends relax to other places, if over 0.12 eV/Å is left on its top image, or if an atom jumps over 2.2 Å between images. In a larger cell BFGS relaxes each form and saddle to 0.01 eV/Å or for 110 steps, with a saddle kept from moving along its band. Any band still running 120 minutes into the search is stopped, and so is any relaxation at 180 minutes.", "Fixed settings of DFT's correction of a hop: it takes up to 10 quasi-Newton steps, which start from the potential's force constants and move no atom over 0.2 Å. They end once the next is predicted to change the energy by under 0.02 eV, or 0.06 after the last that is allowed, and that change is added. A saddle whose first forces reach 0.15 eV/Å (rms) is also tested by a step off it, if any step is left."], "caution": "Some of these results are doubtful; see the notes after them.", "values": {"barrier_in_all_three_directions_eV": 3.4, "hops_calculated_in_DFT": [{"between": "two like interstitial sites", "atoms_move_by_Å": [2.46, 2.46], "saddle_above_the_lowest_form_eV": 3.3}, {"between": "two like interstitial sites", "atoms_move_by_Å": [2.46, 2.45], "saddle_above_the_lowest_form_eV": 3.4}, {"between": "two like interstitial sites", "atoms_move_by_Å": [2.46, 2.46], "saddle_above_the_lowest_form_eV": 3.43}], "neighbours_of_the_atom_that_moves_farthest": {"at_the_limiting_saddle": "2 Zr at 1.95 to 2.03 Å, 1 more Zr at 2.32 Å and 3 O at 2.47 to 2.65 Å", "nearest_other_atom_there": "Zr at 2.62 Å", "nearest_Zr_there_had_they_not_moved": "1.72 to 1.84 Å", "nearest_Zr_when_it_is_on_its_lattice_site": "5 at 2.14 to 2.26 Å"}, "by_the_learned_potential_alone": {"barrier_in_all_three_directions_without_size_correction_eV": 2.45, "energies_along_the_limiting_hop_without_size_correction_eV": [0.0, 1.31, 2.45, 2.17, 1.48, 1.06, 1.74, 2.44, 1.91, 0.81, 0.03], "limiting_hop_bows_by_Å": 0.4}}, "structure": {"cell": {"a": 5.283, "c": 3.195}, "sites": [["Zr", "1a", 0, 0, 0], ["Zr", "2d", "1/3", "2/3", 0.5], ["O", "3f", 0.4058, 0, 0]], "relaxed_in": "r²SCAN", "starting_structure": "a calculated one from the Materials Cloud three-dimensional crystals database, as copied in the data set Massive Atomic Diversity"}, "ground_state": {"method": "r²SCAN", "program": "dft", "energy_above_hull_meV_per_atom": 0, "magnetic_order": "none"}, "notes_on_the_results": {"notes": ["The supercell has 54 atoms and repeats every 9.1 Å, with the crystal's lattice held. The interstitial is neutral, since the crystal comes out as a metal. If the real one has a gap, its interstitial may be charged, and have another barrier. PET-MAD was tried first, but didn't reach the saddle of a hop that might decide the barrier.", "The potential's own values and the hops' lengths come from structures that the learned potential PET-OMat relaxed and DFT didn't. The potential was trained on PBE.", "As the potential relaxes it in this supercell, without DFT, the interstitial is at (0.24, 0.24, 0.50), with 4 Zr at 2.09 to 2.13 Å and 6 O at 2.52 Å.", "The barrier isn't corrected for the strain between the defect and its periodic copies, which is often worth 0.1 eV. The potential's correction, from a cell of 324 atoms (15.8 Å), wasn't applied, since the potential is too far from r²SCAN here.", "In the potential, and before any correction for the cell's size, the limiting hop has a resting place on the way, 1.39 eV below the saddle.", "On the potential's interstitial and saddle, r²SCAN found forces of 0.22 eV/Å (rms). Relaxing them in r²SCAN moved atoms by up to 0.11 Å. That took 1 step for the interstitial and 2 steps for the saddle.", "The easiest path, which crosses the crystal along c, takes 3.30 eV, by a calculation that rests partly on structures which only the potential relaxed.", "The remaining notes are on the crystal's structure and ground state.", "The ground state's bands, in r²SCAN, touch or overlap only slightly, and that functional can close a real gap."]}, "run_times": {"this_property": ["The learned potential PET-MAD, relaxations and nudged elastic bands for an interstitial's hops (55 atoms, at least 18 paths, minima and saddles relaxed again with 325 atoms): 98 min on 16 vCPUs (AMD EPYC).", "The learned potential PET-OMat, relaxations and nudged elastic bands for an interstitial's hops (55 atoms, at least 19 paths, minima and saddles relaxed again with 325 atoms): 40 min on 16 vCPUs (AMD EPYC).", "The learned potential PET-OMat, finite-difference Hessian to precondition DFT's steps, 4 runs (55 atoms): 26 to 33 s each on 4 vCPUs (AMD EPYC), summing to 2.0 min.", "r²SCAN single point, 14 runs (55 atoms, 5×5×5 k-mesh): 53 s to 3.9 min each on 16 vCPUs, summing to 29 min.", "Together these used 45 vCPU-hours."]}}